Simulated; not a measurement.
{"material": "amorphous SiO₂/largely crystalline HfO₂ with an oxide layer of 75% Gd and 25% Sr", "family": "dipole layers between amorphous silica and largely crystalline hafnia", "design": {"dopant": "Sr", "codopant": "Gd", "share": 75}, "added_cations_1e14_per_cm2": {"Gd": 5.44, "Sr": 1.81}, "method": "Learned potentials made this structure. NEP89 quenched the two films, and PET-MAD relaxed them, and then, with every mass set to 25 u, melted the middle of the stack at 5000 K, held it at 3200 K for 4.5 ps, cooled it to 1400 K in 9 ps and then to 100 K, and relaxed it. r²SCAN in VASP at 420 eV (PAW, Γ point, dipole correction) then relaxed it for up to 12 steps, towards 0.12 eV/Å. Atoms tagged 0 stayed where the potentials put them, and those tagged 2 moved as one body. A threshold shift is the vacuum step of a blank, which is the same stack with a layer of HfO₂, less this stack's. The learned potential is poor for open 4f shells, so it melted Y in place of Gd, and only the DFT relaxation tells the two apart. There Gd is trivalent, with its 4f electrons held in the core, so their levels are left out of the gap. Our DFT code has no PAW file of Eu, Gd or Yb with 4f in the core, so VASP calculated these cells. The undoped ones are our DFT code's.", "check_against_measurements": "This method missed its check: for six elements, differences between mean shifts were 0.32 V off, where 0.25 was allowed and predicting no change gives 0.44. That supports a large change's direction, and not its size. The other quantities are unchecked. Measured with Gd alone, in other stacks: about −0.35 V from a cap of unknown dose, though +0.11 V without the gate's silicon overlayer (Caraveo-Frescas et al., Applied Physics Letters, 2012). Measured with Sr alone, in other stacks: the most negative of five caps of unknown dose (Kirsch et al., Applied Physics Letters, 2008), whose shifts were 0.25 to 0.6 V in size (Sivasubramani et al., VLSI Symposium 2007).", "limits": "There is no silicon channel, gate metal or fixed charge, and the layer was put at the interface by hand. The potentials have no explicit long-range electrostatics. PET-MAD's energies favour large dipoles more than r²SCAN's do, so it probably exaggerates differences between layers. The slab's free faces can set its gap. The melt's height is fixed by an assumed volume for each oxide, which the added thickness mostly repeats.", "note": "This is one small glass. Its step scatters from glass to glass by 0.6 to 1.2 V, depending on the layer, so only the mean of many is a prediction. A state's shares are of its weight inside VASP's PAW spheres, and another division would give other shares.", "zero_of_the_shifts": "The blank only adds HfO₂ to HfO₂, which should shift nothing, yet its vacuum step lies 0.26 ± 0.05 V from that of the stack with no layer, for an unknown cause. So the zero of these shifts is unsure by about that much, and those from the blank were mostly more negative than the measured ones.", "threshold_shift_of_all_cells_V": {"mean": -0.618, "standard_error": 0.074, "cells": 128, "mean_from_the_stack_with_no_layer": -0.353}, "r2SCAN": {"vacuum_step_hafnia_less_silica_eV": -0.568, "slab_gap_eV": 3.955, "highest_filled_state_shares": {"Si": 0.0, "O": 0.89, "Hf": 0.09, "Gd": 0.01, "Sr": 0.01}, "lowest_empty_state_shares": {"Si": 0.06, "O": 0.28, "Hf": 0.3, "Gd": 0.33, "Sr": 0.03}, "threshold_shift_V": -1.033, "largest_force_left_eV_per_angstrom": 0.09, "dopants": {"Gd": {"effective_coordination_number": 4.88, "oxygen_bond_angstrom": 2.242, "share_of_its_oxygens_on_Si": 0.17, "share_of_its_oxygens_on_Hf": 0.79}, "Sr": {"effective_coordination_number": 4.16, "oxygen_bond_angstrom": 2.507, "share_of_its_oxygens_on_Si": 0.33, "share_of_its_oxygens_on_Hf": 0.67}}, "Si_O_Si_bridges": 46, "oxygens_on_one_Si": 4, "O_O_bonds": 0}, "structure_from_the_learned_potentials": {"cell_angstrom": [10.5, 10.5, 29.0], "elements": "Si Si Si Si O Si O O O O O O O O Si O Si O O O O Si Si O Si O Si Si O Si O Si O O Si O O Si Si O Si O O O Si O Si O O O O O O O O Si O O O Si O O O O O O Si O O O Si O O O O Hf Hf Hf O O Hf O Hf O Hf O O Hf O O Hf Hf O O Hf Hf O O Hf Hf O O O O Hf O O Hf O Hf O O Hf O O O O O O O Hf O O O O Hf Hf O O O O O Hf Hf O O O O O O O O Hf Hf O Gd Sr O O O Gd Gd O Gd Gd O Sr Gd O O O O O", "tags": "1011010101001010100110011001000000101001000111001101111100101101010111101222222221111221111221211111112211122121212122121112112122111222121222221111111111111111111", "positions_angstrom": [[3.898, 0.525, 11.576], [0.029, 0.477, 6.093], [5.412, 3.192, 11.902], [1.388, 1.034, 9.746], [0.359, 4.674, 5.454], [9.311, 2.429, 10.859], [9.82, 3.483, 7.476], [8.69, 1.116, 11.59], [0.684, 6.24, 7.664], [7.124, 9.494, 12.06], [0.181, 1.954, 5.442], [3.672, 9.9, 7.745], [10.38, 7.476, 9.897], [10.15, 7.222, 5.465], [4.654, 3.857, 9.349], [7.643, 7.976, 5.543], [10.329, 6.105, 9.015], [6.54, 6.491, 7.341], [8.519, 3.264, 5.173], [4.696, 10.374, 10.257], [1.473, 8.028, 12.062], [5.299, 6.483, 8.353], [2.772, 0.63, 7.144], [3.967, 7.519, 12.357], [8.403, 10.006, 11.281], [7.267, 3.893, 7.395], [9.726, 9.904, 8.614], [2.908, 4.644, 11.324], [4.418, 3.445, 7.844], [9.18, 8.419, 5.969], [9.658, 9.838, 5.294], [4.358, 3.107, 6.274], [4.987, 6.878, 5.262], [2.139, 1.494, 8.372], [0.135, 4.8, 11.628], [1.559, 10.446, 6.302], [3.631, 10.116, 12.846], [0.732, 6.16, 6.034], [6.57, 6.749, 5.752], [5.237, 8.016, 8.966], [3.713, 6.039, 5.925], [9.44, 8.628, 7.588], [3.912, 6.239, 7.529], [5.665, 3.034, 10.284], [4.179, 9.249, 9.185], [2.924, 8.557, 9.952], [8.556, 4.02, 8.35], [9.779, 0.637, 7.538], [4.701, 1.791, 12.234], [10.08, 6.249, 12.132], [2.232, 6.563, 5.532], [0.244, 2.071, 10.214], [5.338, 5.363, 9.498], [9.594, 9.016, 11.898], [8.414, 3.111, 9.687], [10.468, 7.727, 11.514], [7.074, 5.351, 5.102], [8.817, 5.601, 8.673], [9.572, 3.614, 12.001], [9.993, 3.36, 5.865], [0.339, 4.916, 10.018], [2.448, 0.957, 10.948], [3.708, 4.437, 5.577], [0.615, 10.104, 9.453], [3.584, 1.677, 6.185], [2.69, 6.105, 10.674], [7.146, 3.866, 5.771], [3.169, 3.732, 10.014], [4.296, 4.444, 12.172], [8.483, 9.915, 9.652], [2.838, 7.604, 11.244], [5.812, 2.971, 5.54], [7.516, 3.377, 16.387], [0.684, 6.647, 23.845], [7.688, 6.647, 23.838], [4.187, 0.028, 22.367], [5.937, 2.693, 23.468], [7.687, 0.03, 22.369], [5.937, 4.163, 22.075], [9.439, 6.692, 21.882], [9.436, 2.692, 23.474], [3.625, 8.598, 16.474], [4.112, 9.29, 18.301], [7.659, 0.594, 20.068], [9.459, 7.134, 16.085], [5.938, 6.691, 21.882], [9.438, 4.164, 22.084], [0.719, 9.903, 17.233], [0.909, 0.784, 15.982], [4.22, 5.425, 20.252], [2.023, 6.826, 16.685], [7.688, 5.278, 22.365], [7.683, 3.84, 23.895], [0.752, 5.78, 20.232], [0.687, 5.28, 22.37], [6.001, 6.89, 19.649], [3.938, 2.615, 19.833], [8.187, 8.781, 15.901], [4.244, 4.122, 18.534], [5.766, 1.38, 19.794], [6.09, 5.494, 14.987], [9.781, 8.283, 17.985], [2.434, 1.444, 21.885], [2.436, 9.416, 22.084], [7.626, 4.345, 18.172], [8.688, 6.24, 14.517], [2.498, 0.096, 18.151], [0.685, 0.03, 22.371], [5.939, 1.44, 21.885], [5.261, 6.869, 16.094], [2.433, 6.695, 21.887], [8.933, 3.246, 19.064], [4.187, 5.279, 22.366], [6.091, 2.979, 18.612], [4.189, 6.645, 23.84], [9.545, 0.398, 18.027], [9.436, 9.415, 22.079], [4.188, 3.838, 23.893], [4.212, 0.096, 20.214], [5.938, 9.413, 22.078], [2.526, 6.619, 19.803], [0.849, 8.299, 15.797], [7.516, 5.442, 20.093], [0.686, 1.398, 23.846], [2.727, 5.447, 18.106], [9.646, 1.524, 19.649], [2.437, 2.692, 23.471], [0.985, 2.44, 18.983], [7.685, 9.089, 23.895], [0.684, 9.09, 23.896], [0.681, 0.218, 20.32], [1.986, 7.993, 18.434], [2.354, 1.297, 19.775], [2.436, 7.943, 23.472], [4.188, 9.087, 23.894], [0.687, 3.84, 23.898], [7.566, 8.11, 19.786], [7.687, 1.398, 23.844], [4.22, 7.944, 19.802], [4.186, 1.396, 23.84], [2.437, 4.165, 22.082], [9.436, 1.444, 21.888], [5.937, 7.941, 23.468], [9.436, 7.942, 23.468], [6.394, 0.966, 14.867], [9.378, 6.808, 19.576], [1.328, 3.057, 16.628], [5.692, 5.524, 17.966], [3.815, 3.094, 16.89], [8.526, 6.014, 17.539], [7.029, 9.641, 14.258], [3.27, 8.599, 14.202], [5.847, 8.077, 17.783], [5.719, 2.033, 16.465], [7.812, 9.432, 18.054], [1.588, 4.345, 12.23], [5.988, 6.447, 12.706], [7.8, 4.323, 14.484], [3.427, 6.377, 15.352], [5.646, 0.298, 18.011], [6.676, 3.745, 12.686], [5.48, 8.153, 14.55], [0.496, 5.668, 16.317]]}, "structure_after_r2SCAN": {"cell_angstrom": [10.5, 10.5, 29.0], "elements": "Si Si Si Si O Si O O O O O O O O Si O Si O O O O Si Si O Si O Si Si O Si O Si O O Si O O Si Si O Si O O O Si O Si O O O O O O O O Si O O O Si O O O O O O Si O O O Si O O O O Hf Hf Hf O O Hf O Hf O Hf O O Hf O O Hf Hf O O Hf Hf O O Hf Hf O O O O Hf O O Hf O Hf O O Hf O O O O O O O Hf O O O O Hf Hf O O O O O Hf Hf O O O O O O O O Hf Hf O Gd Sr O O O Gd Gd O Gd Gd O Sr Gd O O O O O", "tags": "1011010101001010100110011001000000101001000111001101111100101101010111101222222221111221111221211111112211122121212122121112112122111222121222221111111111111111111", "positions_angstrom": [[3.871, 0.502, 11.588], [0.029, 0.477, 6.093], [5.387, 3.156, 11.897], [1.38, 1.036, 9.748], [0.359, 4.674, 5.454], [9.291, 2.415, 10.853], [9.82, 3.483, 7.476], [8.668, 1.1, 11.574], [0.684, 6.24, 7.664], [7.086, 9.444, 11.994], [0.181, 1.954, 5.442], [3.672, 9.9, 7.745], [10.372, 7.475, 9.891], [10.15, 7.222, 5.465], [4.636, 3.852, 9.35], [7.643, 7.976, 5.543], [10.331, 6.102, 9.016], [6.54, 6.491, 7.341], [8.519, 3.264, 5.173], [4.672, 10.37, 10.262], [1.458, 8.025, 12.056], [5.299, 6.483, 8.353], [2.772, 0.63, 7.144], [3.942, 7.485, 12.372], [8.375, 9.992, 11.263], [7.267, 3.893, 7.395], [9.726, 9.904, 8.614], [2.883, 4.634, 11.311], [4.418, 3.445, 7.844], [9.18, 8.419, 5.969], [9.658, 9.838, 5.294], [4.358, 3.107, 6.274], [4.987, 6.878, 5.262], [2.139, 1.494, 8.372], [0.115, 4.79, 11.625], [1.559, 10.446, 6.302], [3.583, 10.08, 12.841], [0.732, 6.16, 6.034], [6.57, 6.749, 5.752], [5.236, 8.018, 8.957], [3.713, 6.039, 5.925], [9.44, 8.628, 7.588], [3.912, 6.239, 7.529], [5.631, 3.002, 10.276], [4.173, 9.245, 9.187], [2.922, 8.542, 9.951], [8.556, 4.02, 8.35], [9.779, 0.637, 7.538], [4.672, 1.766, 12.242], [10.076, 6.244, 12.121], [2.232, 6.563, 5.532], [0.224, 2.063, 10.202], [5.335, 5.354, 9.493], [9.57, 9.006, 11.889], [8.4, 3.108, 9.682], [10.455, 7.724, 11.508], [7.074, 5.351, 5.102], [8.817, 5.601, 8.673], [9.558, 3.598, 11.992], [9.993, 3.36, 5.865], [0.325, 4.905, 10.014], [2.43, 0.958, 10.952], [3.708, 4.437, 5.577], [0.617, 10.101, 9.446], [3.584, 1.677, 6.185], [2.666, 6.099, 10.671], [7.146, 3.866, 5.771], [3.139, 3.736, 9.991], [4.268, 4.41, 12.154], [8.479, 9.913, 9.637], [2.829, 7.595, 11.249], [5.812, 2.971, 5.54], [7.472, 3.244, 16.394], [0.644, 6.536, 23.816], [7.648, 6.536, 23.809], [4.147, -0.083, 22.338], [5.896, 2.582, 23.439], [7.647, -0.081, 22.34], [5.897, 4.052, 22.046], [9.399, 6.581, 21.853], [9.396, 2.581, 23.445], [3.58, 8.46, 16.512], [4.084, 9.17, 18.32], [7.619, 0.49, 20.035], [9.449, 7.014, 16.075], [5.898, 6.58, 21.853], [9.397, 4.053, 22.055], [0.698, 9.746, 17.264], [0.904, 0.583, 15.969], [4.186, 5.296, 20.234], [2.004, 6.689, 16.68], [7.647, 5.167, 22.336], [7.643, 3.729, 23.866], [0.746, 5.633, 20.223], [0.647, 5.169, 22.341], [5.96, 6.763, 19.645], [3.895, 2.48, 19.797], [8.145, 8.622, 15.906], [4.214, 4.008, 18.534], [5.718, 1.268, 19.779], [6.094, 5.429, 14.996], [9.756, 8.168, 17.945], [2.393, 1.333, 21.856], [2.396, 9.305, 22.055], [7.578, 4.222, 18.168], [8.706, 6.162, 14.476], [2.469, -0.043, 18.157], [0.645, -0.081, 22.342], [5.898, 1.329, 21.856], [5.228, 6.779, 16.101], [2.393, 6.584, 21.858], [8.901, 3.126, 19.028], [4.147, 5.168, 22.337], [6.049, 2.877, 18.624], [4.148, 6.534, 23.811], [9.544, 0.29, 18.021], [9.396, 9.304, 22.05], [4.148, 3.727, 23.864], [4.174, -0.026, 20.199], [5.898, 9.302, 22.049], [2.496, 6.495, 19.79], [0.833, 8.157, 15.794], [7.462, 5.311, 20.063], [0.646, 1.287, 23.816], [2.721, 5.345, 18.093], [9.614, 1.414, 19.64], [2.396, 2.581, 23.442], [0.95, 2.313, 18.992], [7.645, 8.978, 23.866], [0.644, 8.979, 23.867], [0.643, 0.1, 20.299], [1.912, 7.854, 18.434], [2.317, 1.167, 19.766], [2.395, 7.832, 23.443], [4.147, 8.976, 23.865], [0.647, 3.729, 23.869], [7.519, 7.967, 19.769], [7.647, 1.286, 23.815], [4.177, 7.812, 19.797], [4.146, 1.285, 23.81], [2.397, 4.054, 22.052], [9.396, 1.332, 21.859], [5.897, 7.83, 23.439], [9.396, 7.83, 23.439], [6.382, 0.86, 14.814], [9.363, 6.654, 19.543], [1.263, 2.905, 16.64], [5.658, 5.405, 17.944], [3.748, 2.986, 16.907], [8.508, 5.856, 17.489], [7.051, 9.521, 14.227], [3.179, 8.555, 14.241], [5.794, 7.958, 17.79], [5.657, 1.912, 16.441], [7.771, 9.334, 18.057], [1.567, 4.333, 12.216], [5.966, 6.38, 12.723], [7.815, 4.227, 14.494], [3.417, 6.274, 15.349], [5.583, 0.186, 18.006], [6.657, 3.714, 12.665], [5.432, 8.08, 14.573], [0.48, 5.54, 16.3]]}, "run_times": ["melt and quench of 2 cells with the learned potential PET-MAD, 64 runs (163 atoms): 2,127 to 6,183 s each on 4 vCPUs (AMD EPYC, Intel Xeon).", "r²SCAN relaxation in VASP, 128 runs (163 atoms): 764 to 6,133 s each on 16 vCPUs (AMD EPYC, Intel Xeon).", "HSE06 single point in VASP, 4 runs (163 atoms): 1,410 to 1,821 s each on 16 vCPUs (AMD EPYC, Intel Xeon)."]}